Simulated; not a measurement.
{"formula": "NiPdS4", "space_group": "C2/c", "property": "optical response and colour of a metal", "method": {"name": "r²SCAN+rVV10", "program": "dft", "known_error": "In our tests on 21 metals, its reflectance near 633 nm missed the measured one by 4 percentage points in the median, but by 19 to 28 in copper, TiN and AuAl₂, and in an earlier test by 38 in VN."}, "notes": ["The spectrum is that of independent particles, without local fields or spin–orbit coupling. The free electrons' damping isn't calculated, but taken as 0.1 eV. The transitions between bands are smeared by 0.1 eV, and their lifetimes, which would smooth peaks and dips, are left out.", "A reflectance is a flat surface's at normal incidence, and the colour is that of its mirror reflection in daylight. They and ε are means over polarisations. The film is free-standing and has that mean ε, and the sunlight is AM1.5G. The sphere is far smaller than the wavelength, and a value for a range is a mean over photon energy. The dip is the lowest clear local minimum from 390 to 750 nm, and its place is only rough.", "Local fields would change ε most for light polarised perpendicular to its layers."], "caution": "The crystal's structure or ground state is in some doubt; see the notes after the results.", "values": {"unscreened_plasma_energy_of_free_electrons_eV": null, "polarisation_of_plasmon_and_onset": "none, as they are those of the mean ε", "lowest_plasmon_eV": null, "interband_onset_eV": 0.41, "reflectance_percent": {"450 nm": 35, "550 nm": 30, "633 nm": 32, "650 nm": 33}, "permittivity_at_633_nm": {"ε1": 5.1, "ε2": 9.2}, "dip_in_reflectance": {"wavelength_nm": 550, "reflectance_percent": 30}, "interband_ε2": {"0.5 eV": 2.4, "0.75 eV": 7.2, "1 eV": 15, "1.25 eV": 15, "1.5 eV": 19, "2 eV": 8.9, "3 eV": 12, "5 eV": 5.0}, "colour_CIELAB": {"L*": 63, "a*": 3, "b*": -5, "C*": 6}, "sunlight_absorbed_by_an_opaque_piece_percent": 62, "daylight_through_a_10_nm_film_percent": 44, "width_of_hyperbolic_range_eV": 0.0, "absorption_of_a_small_sphere_in_water_um2_per_um3": {"400 to 700 nm": 11, "700 to 1350 nm": 5.2}, "mean_interband_ε2_from_800_to_2500_nm": 12}, "structure": {"cell": {"a": 12.262, "b": 7.269, "c": 5.463, "beta": 115.7}, "sites": [["Ni", "4c", 0.25, 0.25, 0], ["Pd", "4e", 0, 0.2788, 0.25], ["S", "8f", 0.0696, 0.1884, 0.9457], ["S", "8f", 0.197, 0.3299, 0.5705]], "relaxed_in": "r²SCAN+rVV10", "starting_structure": "a calculated one from the Alexandria database"}, "ground_state": {"method": "r²SCAN+rVV10", "program": "dft", "energy_above_hull_meV_per_atom": 138, "magnetic_order": "none"}, "notes_on_the_results": {"notes": ["In this method it is a semimetal, whose few free carriers depend on how the Fermi level is smeared. Their plasma energy comes out about 0.6 eV (0.7 at 23° from c, 0.5 at 49° from a and 0.4 along b), which is too rough to count as a value, and the plasmon gets none either.", "Up to 8 eV, the mean ε₂ of the transitions between bands has local peaks of 19 at 1.5 eV, 12 at 3.0 eV and 6.4 at 5.6 eV. It first reaches 1 at 0.41 eV.", "At 633 nm, by axis, ε is 2.2 + 14i at 15° from a, 3.3 + 2.3i along b and 9.8 + 12i at 41° from c. Depending on the polarisation, the reflectance runs from 14 to 45%, a contrast of 31 points.", "Between 0.5 and 5 eV, a small sphere of it in water absorbs with its most prominent peak at 4.48 eV, where its cross-section for each volume is 46 μm² per μm³ and ε is −0.82 + 4.5i for the polarisation that absorbs most. The sphere's plasmon needs ε₁ near −3.5 and a small ε₂.", "From 3.15 eV to 4.57 eV, ε₁ is negative for one polarisation and positive for another, and that is the widest of several such stretches. But to count as hyperbolic it has to be larger in size than ε₂ in both, and no such range is 0.05 eV wide. Within that stretch it comes nearest at 3.92 eV, where ε is −2.2 + 8.4i at 17° from c and 4.6 + 1.8i along b.", "The remaining notes are on the crystal's structure and ground state.", "The crystal's relaxation moved far from the starting structure.", "The ground state's bands, in r²SCAN+rVV10, touch or overlap only slightly, and that functional can close a real gap."]}, "run_times": {"this_property": ["r²SCAN+rVV10 single point with independent-particle optics (12 atoms, 256 k-points, 128-point k-mesh for the optics, 145 bands, k·p interpolation between the k-points): 36 s on 16 vCPUs (AMD EPYC)."]}}